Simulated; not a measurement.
{"formula": "Au", "space_group": "Fm-3m", "property": "relaxed structure and ground state", "method": {"name": "vdW-DF3-opt2", "program": "VASP 6.6.1", "in_general": "The crystal is relaxed with density functional theory in VASP, a plane-wave PAW code, using vdW-DF3-opt2, a nonlocal van der Waals functional, with spin. DFT starts from a learned potential's guess (PET-MAD or PET-OMat) where that lies near the starting structure, and from the starting structure too where the guess goes far. A few collinear magnetic orders are tried wherever a moment survives, and the relaxation keeps the starting symmetry unless such an order lowers it. All this is at 0 K, for perfectly ordered crystals, without zero-point energy, spin–orbit coupling or a Hubbard U. VASP gives the energies, forces and stresses, and our own optimiser moves the atoms and the cell, with the stress corrected for the finite cutoff."}, "values": {"volume_Å3_per_atom": 17.5, "density_g_per_cm3": 18.69, "formation_energy_eV_per_atom": 0.0, "band_gap_eV": 0.0, "magnetic_order": "none"}, "structure": {"cell": {"a": 4.122}, "sites": [["Au", "4a", 0, 0, 0]], "relaxed_in": "vdW-DF3-opt2", "starting_structure": "a measured one from the Crystallography Open Database", "before_relaxation": {"space_group": "Fm-3m", "cell": {"a": 4.072}, "sites": [["Au", "4a", 0, 0, 0]]}}, "measured": ["Measured at 293 K: a = 4.072 Å (Suh et al., Journal of Materials Science, 1988; COD 9013035). The relaxed volume is 3.7% larger."], "notes_on_the_results": {"notes": ["Relaxed Au: space group Fm-3m, 1 atom in the primitive cell, 17.50 Å³ per atom, 18.69 g/cm³", "Neighbours: Au has 12 Au at 2.91 Å [cuboctahedron].", "Formation energy: 0.000 eV per atom, from fcc Au (space group Fm-3m).", "Magnetism: no moments. No lower state came from starting with parallel spins.", "Band gap (vdW-DF3-opt2): none, so it is a metal. The density of states at the Fermi level, averaged over about 0.1 eV, is 0.28 per eV per atom."]}, "run_times": {"this_calculation": ["VASP, vdW-DF3-opt2 single point, 3 runs (1 atom, light settings): from 11 s (6×6×6 k-mesh, spin-polarised) to 17 s (13×13×13 k-mesh, spin-polarised) on 16 vCPUs (Intel Xeon), summing to 40 s.", "The learned potential PET-OMat, finite-difference Hessian to precondition DFT's relaxation, 2 runs (1 atom): 8 to 10 s each on 4 vCPUs (AMD EPYC).", "VASP, vdW-DF3-opt2 relaxation, 2 runs (1 atom, 3 steps): 27 s (14×14×14 k-mesh) and 42 s (18×18×18 k-mesh) on 16 vCPUs (AMD EPYC).", "VASP, vdW-DF3-opt2 single point with band energies (1 atom, 14×14×14 k-mesh, bands at 199 k-points): 23 s on 16 vCPUs (AMD EPYC).", "Together these used 36 vCPU-minutes."]}}